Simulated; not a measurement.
{"formula": "BaZnInBi2", "space_group": "C2/m", "property": "plasma frequency and Fermi velocity", "method": {"name": "r²SCAN+rVV10", "program": "The DFT code and BoltzTraP2 26.3.1", "known_error": "In our tests on 28 metals, its plasma frequencies missed the measured ones by 13% in the median and were mostly too high, most of all in the magnets Fe and FeSn, at 1.7 and 2.6 times the measured."}, "notes": ["BoltzTraP2 interpolated the bands from 466 irreducible k-points. The sums over the Fermi surface are at 300 K, without spin–orbit coupling. The plasma frequency is Drude's, unscreened. All electrons are taken to have one mean free path λ, which isn't calculated. Correlations that make electrons heavier are left out."], "structure": {"cell": {"a": 13.009, "b": 5.252, "c": 9.91, "beta": 102.6}, "sites": [["Ba", "4i", 0.1411, 0, 0.2099], ["Zn", "4i", 0.0977, 0, 0.5589], ["In", "4i", 0.4338, 0, 0.2728], ["Bi", "4i", 0.1543, 0, 0.8541], ["Bi", "4i", 0.3477, 0, 0.5425]], "relaxed_in": "r²SCAN+rVV10", "starting_structure": "a calculated one from the Alexandria database"}, "values": {"plasma_frequency_eV": 2.98, "rms_fermi_velocity_1e5_m_per_s": 6.74, "resistivity_times_mean_free_path_1e-16_ohm_m2": 40.6, "lowest_plasma_frequency_eV": 1.1, "highest_plasma_frequency_eV": 4.61, "resistivity_times_mean_free_path_along_best_axis_1e-16_ohm_m2": 19.2, "resistivity_times_mean_free_path_along_worst_axis_1e-16_ohm_m2": 179}, "ground_state": {"method": "r²SCAN+rVV10", "program": "dft", "energy_above_hull_meV_per_atom": 120, "magnetic_order": "none"}, "notes_on_the_results": {"notes": ["The plasma frequency is 4.61 eV along b, 2.07 at 15° from the normal to the bc plane and 1.10 at 15° from c, with a root mean square of 2.98. On their own k-mesh, these sums have 0.25 states per eV and atom at the Fermi level.", "The resistivity times λ is 19.2 × 10⁻¹⁶ Ω m² along b, 61.9 at 15° from the normal to the bc plane and 179 at 15° from c, with a harmonic mean of 40.6."]}, "run_times": {"this_property": ["r²SCAN+rVV10 single point with band energies, 5 runs (10 atoms, 162 k-points): from 8 s (bands at 69 k-points) to 30 s (bands at 466 k-points) on 16 vCPUs, summing to 98 s.", "BoltzTraP2, band interpolation and Boltzmann transport, 3 runs (10 atoms, 5 bands): from 2 s (69 irreducible k-points) to 3 s (466 irreducible k-points) on 4 vCPUs (AMD EPYC), summing to 8 s.", "Together these used 27 vCPU-minutes."]}}